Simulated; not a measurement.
{"formula": "K3Bi3USe8", "space_group": "R-3m", "property": "orbital make-up of the electronic states", "method": {"name": "r²SCAN+rVV10, with Löwdin's projections of the states", "program": "our DFT code", "known_error": "In our tests on 61 crystals, our DFT code and VASP agreed within 0.05 eV on a centre and 1 point on a share nine times in ten, but another choice of orbitals often changes a share by 10 to 60% of itself, and typically moves a centre by 0.1 eV, or by 0.3 for an early metal's d and 0.7 for a metal's p."}, "notes": ["Our DFT code projects the states on free atoms' orbitals, made orthogonal by Löwdin's method, and our own script averages over energy, so counts and shares are approximate.", "A shell's centre is the mean energy of the middle 80% of its filled states, over all its element's atoms, and its marks are the means around their 10% and 90% points. Its count includes its share of the bonds, so a formally empty shell has one too.", "Energies are from the valence-band top, and states are counted down to −12 eV, or −17 for K 3p, Bi 6s, Bi 6p, U 6d and Se 4p. A shell may have gaps between its marks, so its centre is a mean and needn't be a level. Weight in a distant band can pull a mark far out, and the centre too.", "In reality the 5f states of U are much changed by spin–orbit coupling and by correlation, which are left out, so their figures are only a rough guide.", "The shares of the highest filled and the lowest empty state are means over any states that are degenerate with them. Those within 0.3 eV can differ, since a flatter band nearby can outweigh that state.", "The rest of the states lies in shells that aren't named, such as most elements' outer s, or in no orbital, as between the atoms. Most metals' empty p shells aren't projected on, so their neighbours' counts and shares take in part of that weight.", "The d shell of U is wide enough to take in part of the neighbours' states, so its weight in the filled states can be too high.", "These states are calculated without spin–orbit coupling, which would split Bi 6p and Se 4p, and could mix or swap the make-up of the band edges.", "The remaining notes are on the crystal's structure and ground state.", "A partly filled 5f shell has several states in r²SCAN, and a calculation can end in one that is up to 0.1 eV per atom above the lowest, with another gap and another ranking of the magnetic orders.", "The ground state's moments on uranium are the spins alone, without the orbital moments that spin–orbit coupling brings. The real moments on uranium, and their order, may be quite different, or they may vanish.", "r²SCAN puts the filled 5f levels of uranium too high and the empty ones too low, so the real gap may be much wider than r²SCAN's.", "The ground state's band edges weren't searched for again with spin–orbit coupling, so its gap with that may be too wide. The ground state's two gaps alone don't show whether spin–orbit coupling has inverted the bands.", "With spin–orbit coupling a gap in r²SCAN+rVV10 is usually too narrow, unless the bands are inverted, so it needn't be nearer the real one than the gap without.", "r²SCAN+rVV10 can choose the wrong magnetic order, or give one to a crystal that really has none."], "caution": "The crystal's structure or ground state is in some doubt; see the notes after the results.", "values": {"filled_shells": {"K 3p": {"electrons_per_atom": 6.0, "centre_eV": -14.05, "lower_mark_eV": -14.2, "upper_mark_eV": -13.8}, "Bi 6s": {"electrons_per_atom": 2.0, "centre_eV": -10.48, "lower_mark_eV": -13.6, "upper_mark_eV": -3.7}, "Bi 6p": {"electrons_per_atom": 2.2, "centre_eV": null, "lower_mark_eV": null, "upper_mark_eV": -2.7}, "U 6d": {"electrons_per_atom": 2.4, "centre_eV": null, "lower_mark_eV": null, "upper_mark_eV": -1.6}, "U 5f": {"electrons_per_atom": 2.9, "centre_eV": -0.57, "lower_mark_eV": -1.9, "upper_mark_eV": 0.0}, "Se 4p": {"electrons_per_atom": 4.7, "centre_eV": -2.32, "lower_mark_eV": -4.1, "upper_mark_eV": -1.2}}, "shares_within_0.3_eV_of_the_valence_band_top_percent": {"U 5f": 85, "Se 4p": 12, "Bi 6p": 1, "the rest": 1}, "shares_within_0.3_eV_of_the_conduction_band_bottom_percent": {"U 5f": 78, "Se 4p": 17, "Bi 6p": 2, "the rest": 3}, "shares_of_the_highest_filled_state_percent": {"U 5f": 83, "Se 4p": 14, "Bi 6p": 1, "Bi 6s": 1, "the rest": 1}, "shares_of_the_lowest_empty_state_percent": {"U 5f": 60, "Se 4p": 20, "Bi 6p": 14, "the rest": 6}}, "structure": {"cell": {"a": 8.442, "c": 23.144}, "sites": [["K", "9d", 0.5, 0, 0.5], ["Bi", "9e", 0.5, 0, 0], ["U", "3a", 0, 0, 0], ["Se", "6c", 0, 0, 0.2615], ["Se", "18h", 0.1621, 0.8379, 0.0692]], "relaxed_in": "r²SCAN+rVV10", "starting_structure": "a calculated one from the Alexandria database"}, "ground_state": {"method": "r²SCAN+rVV10", "program": "our DFT code", "energy_above_hull_meV_per_atom": 5, "magnetic_order": "antiferromagnetic"}, "notes_on_the_results": {"notes": ["Part of Bi 6p lies far down, among the s bands, which pull its lower mark down to −10.8 eV, and can pull its centre too, which comes out at −4.24 eV, so neither is given as a value.", "Part of U 6d lies far down, among the s bands, which pull its lower mark down to −12.8 eV, and can pull its centre too, which comes out at −4.23 eV, so neither is given as a value.", "The highest energy at which K 3p holds most of the states is −13.82 eV, with no empty range between that and the next filled states.", "The remaining notes are on the crystal's structure and ground state.", "In its magnetic order, a distortion strains the crystal by up to 0.3%, which is averaged out in the structure that is given."]}, "run_times": {"this_property": ["Our DFT code, r²SCAN+rVV10 single point with density of states (30 atoms, 3×3×3 k-mesh, 210-point k-mesh for the density of states, spin-polarised): 19 min on 16 vCPUs (Intel Xeon)."]}}